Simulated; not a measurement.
{"formula": "AlB2", "space_group": "P6/mmm", "property": "core-level binding energy in X-ray photoemission", "of": {"line": "B 1s"}, "method": {"name": "HSE06 without the valence electrons' spin–orbit coupling, with a core electron lifted to the Fermi level on one atom in a supercell of 81 atoms, and the valence electrons relaxed (ΔSCF)", "program": "dft", "known_error": "In our tests without moments, this calculation in HSE06 missed 25 measured lines of B to Ti by 0.45 eV on average, mostly on the low side."}, "notes": ["The energies are the calculation's own, with no measured line to set their scale. In the supercell, the DFT code's search for a lower state of the electrons was off. Satellites, vibrations and surfaces are left out."], "structure": {"cell": {"a": 2.993, "c": 3.269}, "sites": [["Al", "1a", 0, 0, 0], ["B", "2d", "1/3", "2/3", 0.5]], "relaxed_in": "r²SCAN", "starting_structure": "a calculated one from the Materials Project"}, "values": {"binding_energy_from_the_fermi_level_eV": 188.05, "counted_from": "the Fermi level"}, "ground_state": {"method": "r²SCAN", "program": "dft", "energy_above_hull_meV_per_atom": 18, "magnetic_order": "none"}, "notes_on_the_results": {"notes": ["The same calculation in plain r²SCAN gives 188.35 eV. Part of that difference is the core's own, and alike in all of the element's crystals.", "The energies include −0.10 eV, by which a finer search of the k-points moves their zero in the ground state's own functional."]}, "run_times": {"this_property": ["HSE06 single point (3 atoms, 12×12×12 k-mesh): 19 s on 16 vCPUs (Intel Xeon).", "HSE06 ΔSCF core-level binding energy from a ground state and a spin-polarised core-hole run (81 atoms, 4×4×4 k-mesh): 9.6 min on 32 vCPUs (AMD EPYC).", "r²SCAN single point (3 atoms, 12×12×12 k-mesh): 3 s on 4 vCPUs (Intel Xeon).", "r²SCAN ΔSCF core-level binding energy from a ground state and a spin-polarised core-hole run (81 atoms, 4×4×4 k-mesh): 1.9 min on 16 vCPUs (AMD EPYC).", "Together these used 5.7 vCPU-hours."]}}